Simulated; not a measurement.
{"formula": "Ba4Ru3O10", "space_group": "Cmce", "property": "effective masses", "method": {"name": "r²SCAN without spin–orbit coupling or phonons, as the bare bands' conductivity masses, averaged over each edge's carriers at 300 K", "program": "The DFT code and BoltzTraP2 26.3.1"}, "notes": ["A carrier's mass is the harmonic mean over directions.", "The distance to the next band is the least at one k-point, among the states within 0.1 eV of the edge.", "The moments are held in their order, which a real crystal may have lost at 300 K. Another order, even of nearly the same energy, can halve or double a heavy mass.", "Values are capped at 50 mₑ. A heavier mass is only rough, and the interpolation's noise can make it far too light.", "Coordinates of k are in the reciprocal axes of the conventional cell.", "The remaining notes are on the crystal's structure and ground state.", "r²SCAN can choose the wrong magnetic order, or give one to a crystal that really has none."], "caution": "Some of these results are doubtful; see the notes after them.", "structure": {"cell": {"a": 5.779, "b": 13.271, "c": 13.104}, "sites": [["Ba", "8f", 0, 0.0352, 0.3619], ["Ba", "8f", 0, 0.2385, 0.111], ["Ru", "4a", 0, 0, 0], ["Ru", "8f", 0, 0.1241, 0.8509], ["O", "8e", 0.25, 0.3776, 0.25], ["O", "8f", 0, 0.0338, 0.1533], ["O", "8f", 0, 0.2319, 0.3537], ["O", "16g", 0.2295, 0.1114, 0.9638]], "relaxed_in": "r²SCAN", "starting_structure": "a calculated one from the Materials Project"}, "values": {"electron_mass_mₑ": 11, "electron_masses_by_direction_mₑ": {"along a": 9.5, "along b": 11, "along c": 12}, "electron_density_of_states_mass_mₑ": 10, "effective_density_of_conduction_states_at_300_K_per_cm3": 8.1e+20, "conduction_bottom_at": "near k = (0.39, 0, 0)", "distance_to_the_next_conduction_band_of_its_spin_eV": 0.0, "hole_mass_mₑ": 6.5, "hole_masses_by_direction_mₑ": {"along c": 2.4, "along a": 31, "along b": "over 50"}, "hole_density_of_states_mass_mₑ": 12, "effective_density_of_valence_states_at_300_K_per_cm3": 1e+21, "valence_top_at": "zone-boundary point k = (0, 1, 0)", "distance_to_the_next_valence_band_of_its_spin_eV": 0.0}, "ground_state": {"method": "r²SCAN", "program": "dft", "energy_above_hull_meV_per_atom": 0, "magnetic_order": "antiferromagnetic"}, "notes_on_the_results": {"notes": ["Holes, whose edge lies at the zone-boundary point k = (0, 1, 0): 2.44 mₑ along c, 30.8 along a and 52 along b, with a harmonic mean of 6.50. Their density-of-states mass, with all bands and valleys, is 11.6 mₑ. At the edge's own wavevector, the next band of its spin lies 0.04 eV lower. Among the states within 0.1 eV of the edge, that vertical distance falls to zero.", "HSE06 puts the conduction bottom at Γ, so the electrons' masses may differ from these.", "HSE06 puts the valence top at Γ, so the holes' masses may differ from these.", "The gap of these bands, 0.44 eV, is well under HSE06's, 1.59, but HSE06 can overstate the gaps of such compounds, so either may be the nearer.", "The real crystal may be a metal, without these band edges.", "The remaining notes are on the crystal's structure and ground state.", "Without a U, the gap in r²SCAN of a compound with moments on an open d shell can be several times too narrow.", "The ground state leaves out spin–orbit coupling, which is strong on Ru, and can change or remove the moments, and with them the order and any gap."], "on_the_method": {"known_error": "We have no test on magnets or on bands as narrow as its electrons' and holes', whose masses depend strongly on the functional, and whose real carriers often hop as small polarons."}}, "run_times": {"this_property": ["r²SCAN single point with band energies, 6 runs (34 atoms, 80 k-points, spin-polarised): from 2.2 min (bands at 2 k-points) to 12 min (bands at 320 k-points) on 16 vCPUs, summing to 45 min.", "BoltzTraP2, band interpolation and Boltzmann transport (34 atoms, 20 bands, 386 irreducible k-points): 8 s on 4 vCPUs (Intel Xeon).", "Together these used 12 vCPU-hours."]}}